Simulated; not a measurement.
{"formula": "KSn", "space_group": "I4_1/acd", "property": "effective masses", "method": {"name": "r²SCAN without spin–orbit coupling or phonons, as the bare bands' conductivity masses, averaged over each edge's carriers at 300 K", "program": "The DFT code and BoltzTraP2 26.3.1", "known_error": "In our tests against HSE06 with spin–orbit coupling, r²SCAN's mean masses were 8% off for the electrons of 12 semiconductors and 13% off for the holes of nine, which were mostly too light."}, "notes": ["A carrier's mass is the harmonic mean over directions.", "The distance to the next band is the least at one k-point, among the states within 0.1 eV of the edge.", "A density-of-states mass gives the effective density of states at 300 K, and can lie under the conductivity mass where a band isn't parabolic.", "Coordinates of k are in the reciprocal axes of the conventional cell."], "values": {"electron_mass_mₑ": 0.52, "electron_masses_by_direction_mₑ": {"in the ab plane": 0.44, "along c": 0.83}, "electron_density_of_states_mass_mₑ": 1.5, "effective_density_of_conduction_states_at_300_K_per_cm3": 4.4e+19, "conduction_bottom_at": "near k = (0.47, 0.47, 0)", "distance_to_the_next_conduction_band_eV": 0.0, "hole_mass_mₑ": 0.63, "hole_masses_by_direction_mₑ": {"in the ab plane": 0.63, "along c": 0.62}, "hole_density_of_states_mass_mₑ": 0.52, "effective_density_of_valence_states_at_300_K_per_cm3": 9.5e+18, "valence_top_at": "Γ", "distance_to_the_next_valence_band_eV": 0.24}, "structure": {"origin_choice": 2, "cell": {"a": 11.439, "c": 18.75}, "sites": [["K", "16e", 0.1367, 0, 0.25], ["K", "16f", 0.123, 0.373, 0.125], ["Sn", "32g", 0.0656, 0.1381, 0.4307]], "relaxed_in": "r²SCAN", "starting_structure": "a measured one from the Crystallography Open Database"}, "ground_state": {"method": "r²SCAN", "program": "dft", "energy_above_hull_meV_per_atom": 0, "magnetic_order": "none"}, "notes_on_the_results": {"notes": ["The remaining notes are on the crystal's structure and ground state.", "At its size, the gap in r²SCAN is typically 20 to 40% too narrow, by our tests, and can be under half the real one."]}, "run_times": {"this_property": ["r²SCAN single point with band energies, 6 runs (32 atoms, 2×2×2 k-mesh): from 13 s (bands at 12 k-points) to 2.2 min (bands at 320 k-points) on 16 vCPUs (AMD EPYC), summing to 8.7 min.", "BoltzTraP2, band interpolation and Boltzmann transport (32 atoms, 12 bands, 555 irreducible k-points): 9 s on 4 vCPUs (AMD EPYC).", "Together these used 2.3 vCPU-hours."]}}